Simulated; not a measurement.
{"material": "amorphous SiO₂/largely crystalline HfO₂ with an oxide layer of 75% Ti and 25% C", "family": "dipole layers between amorphous silica and largely crystalline hafnia", "design": {"dopant": "Ti", "codopant": "C", "share": 25}, "added_cations_1e14_per_cm2": {"C": 1.81, "Ti": 5.44}, "method": "Learned potentials made this structure. NEP89 quenched the two films, and PET-MAD relaxed them, and then, with every mass set to 25 u, melted the middle of the stack at 5000 K, held it at 3200 K for 4.5 ps, cooled it to 1400 K in 9 ps and then to 100 K, and relaxed it. r²SCAN at 500 eV (PAW, Γ point, dipole correction) then relaxed it for up to 12 steps, towards 0.12 eV/Å. Atoms tagged 0 stayed where the potentials put them, and those tagged 2 moved as one body. The undoped stacks' and crystalline oxides' values were calculated beforehand in the DFT code, with the same PAW files. A threshold shift is the vacuum step of a blank, which is the same stack with a layer of HfO₂, less this stack's. In trials with C alone, no chain of bonds joined the silica to the hafnia in 12 of 16 cells. The shift of such a cell is that of two separate faces with the oxide between them, and not of a bonded gate stack. About half of the carbon was free CO₂.", "check_against_measurements": "This method missed its check: for six elements, differences between mean shifts were 0.32 V off, where 0.25 was allowed and predicting no change gives 0.44. That supports a large change's direction, and not its size. The other quantities are unchecked. No measured shift was compared for C. Measured with Ti alone, in other stacks: about +0.25 V for 1 nm of its oxide (Maeng et al., Applied Physics Letters 96, 082905, 2010).", "limits": "There is no silicon channel, gate metal or fixed charge, and the layer was put at the interface by hand. The potentials have no explicit long-range electrostatics. PET-MAD's energies favour large dipoles more than r²SCAN's do, so it probably exaggerates differences between layers. The slab's free faces can set its gap. The melt's height is fixed by an assumed volume for each oxide, which the added thickness mostly repeats.", "note": "This is one small glass. Its step scatters from glass to glass by 0.6 to 1.2 V, depending on the layer, so only the mean of many is a prediction. A state's shares are as the DFT code divides it among the atoms, and another division would give other shares.", "zero_of_the_shifts": "The blank only adds HfO₂ to HfO₂, which should shift nothing, yet its vacuum step lies 0.26 ± 0.05 V from that of the stack with no layer, for an unknown cause. So the zero of these shifts is unsure by about that much, and those from the blank were mostly more negative than the measured ones. This layer's mean shift is negative from the blank and positive from the stack with no layer, so the calculation doesn't show which way it moves a threshold.", "threshold_shift_of_all_cells_V": {"mean": -0.143, "standard_error": 0.059, "cells": 124, "mean_from_the_stack_with_no_layer": 0.131}, "r2SCAN": {"vacuum_step_hafnia_less_silica_eV": -1.155, "slab_gap_eV": 3.038, "highest_filled_state_shares": {"O": 0.95, "Si": 0.0, "Hf": 0.05, "C": 0.0, "Ti": 0.0}, "lowest_empty_state_shares": {"O": 0.17, "Si": 0.02, "Hf": 0.0, "C": 0.0, "Ti": 0.8}, "threshold_shift_V": -0.429, "largest_force_left_eV_per_angstrom": 0.553, "dopants": {"C": {"effective_coordination_number": 2.46, "oxygen_bond_angstrom": 1.22, "share_of_its_oxygens_on_Si": 0.0, "share_of_its_oxygens_on_Hf": 0.2}, "Ti": {"effective_coordination_number": 4.73, "oxygen_bond_angstrom": 1.913, "share_of_its_oxygens_on_Si": 0.24, "share_of_its_oxygens_on_Hf": 0.64}}, "Si_O_Si_bridges": 44, "oxygens_on_one_Si": 8, "O_O_bonds": 0}, "structure_from_the_learned_potentials": {"cell_angstrom": [10.5, 10.5, 29.0], "elements": "O O Si O O O O Si O O O Si O O O Si O Si Si O O O O O O O Si O Si Si O O O Si O O Si O Si O Si O O O O Si O O Si O Si O O O O Si O O Si O O Si Si O O Si Si O Si Si O O O Hf O Hf O Hf Hf Hf Hf Hf O O O O O Hf O O O O O O O Hf O Hf O Hf O Hf O O Hf O Hf O Hf O O O Hf O O O O Hf O O O O O Hf O Hf Hf O O O Hf O Hf O O O O Hf O Hf O O O O C O O O O O O O O Ti O O C Ti O Ti O Ti Ti O O O O Ti", "tags": "011101100111100111110100110110010101000001100110000011000111101100001101111222121222221211121211222122211122121111222122121211211211111122222121111111111111111111111111", "positions_angstrom": [[8.967, 6.445, 8.111], [1.684, 9.598, 14.255], [0.275, 1.847, 14.431], [4.913, 6.768, 9.704], [9.405, 0.626, 7.998], [8.815, 6.19, 12.417], [9.087, 4.895, 10.154], [9.169, 3.607, 6.243], [5.308, 5.463, 5.284], [3.915, 3.262, 12.186], [8.344, 8.698, 11.861], [7.73, 7.156, 11.65], [3.715, 8.014, 11.77], [7.286, 8.563, 7.875], [1.901, 3.538, 7.524], [1.396, 10.244, 12.792], [8.302, 2.522, 9.774], [2.096, 4.368, 8.898], [8.59, 0.992, 9.384], [2.874, 9.511, 9.665], [4.008, 9.13, 7.364], [3.712, 4.619, 8.94], [6.119, 5.39, 7.716], [0.86, 5.498, 8.785], [7.105, 0.344, 9.347], [9.086, 1.842, 18.201], [3.455, 10.267, 8.36], [6.596, 4.106, 11.132], [3.634, 9.462, 11.107], [6.698, 5.622, 6.165], [3.082, 10.198, 5.202], [0.449, 9.265, 11.885], [2.336, 0.606, 7.536], [9.585, 9.339, 11.008], [7.866, 4.524, 5.817], [0.685, 1.206, 12.994], [9.377, 0.523, 6.371], [7.292, 7.122, 5.809], [1.704, 3.716, 5.922], [3.676, 7.601, 5.069], [1.979, 0.696, 5.941], [2.82, 10.467, 12.067], [6.138, 6.901, 12.091], [3.804, 6.419, 7.248], [4.608, 0.813, 8.882], [2.675, 4.287, 11.76], [5.776, 1.758, 11.232], [8.884, 2.026, 5.918], [8.414, 7.812, 8.786], [9.402, 3.874, 7.828], [4.685, 5.792, 8.44], [0.396, 0.261, 5.793], [9.385, 0.404, 10.663], [1.976, 3.71, 10.375], [2.661, 4.949, 5.359], [9.754, 5.168, 8.733], [0.123, 4.007, 5.56], [8.981, 3.499, 12.217], [5.565, 3.143, 12.065], [3.641, 5.593, 11.66], [7.598, 7.16, 10.04], [7.172, 8.71, 6.241], [8.173, 3.742, 10.819], [5.198, 9.827, 10.898], [8.358, 9.813, 5.872], [4.127, 9.036, 5.748], [3.829, 6.07, 5.666], [2.122, 2.226, 5.365], [4.676, 6.786, 11.32], [5.701, 0.628, 10.086], [5.762, 9.239, 5.575], [9.616, 8.648, 9.507], [7.222, 3.219, 16.381], [7.271, 3.028, 18.434], [5.522, 1.84, 18.301], [3.823, 9.371, 22.397], [0.322, 5.49, 23.876], [2.07, 1.535, 23.5], [7.21, 8.421, 18.334], [7.319, 4.127, 22.407], [5.614, 5.714, 19.808], [2.072, 6.787, 23.505], [9.061, 5.537, 21.925], [7.323, 7.935, 23.931], [9.059, 0.287, 21.913], [0.321, 7.933, 23.927], [2.227, 7.6, 18.544], [0.321, 4.124, 22.402], [5.451, 9.434, 18.347], [5.547, 5.352, 15.544], [7.308, 1.62, 19.987], [5.574, 8.257, 22.116], [2.782, 4.967, 18.135], [2.07, 5.536, 21.921], [0.432, 4.397, 20.087], [0.302, 8.394, 18.61], [7.319, 2.682, 23.929], [7.321, 9.373, 22.397], [9.068, 3.011, 22.113], [9.125, 5.728, 19.79], [9.07, 8.257, 22.113], [0.32, 9.372, 22.398], [7.316, 0.24, 23.871], [2.024, 2.332, 18.241], [9.284, 6.894, 16.011], [0.254, 1.697, 20.019], [9.067, 1.536, 23.499], [5.569, 3.01, 22.115], [1.95, 0.642, 19.766], [5.572, 5.539, 21.923], [3.745, 1.588, 20.069], [3.867, 4.398, 20.318], [0.992, 10.149, 15.993], [10.244, 3.338, 14.397], [3.822, 0.237, 23.87], [2.073, 3.008, 22.11], [0.321, 2.68, 23.922], [8.999, 0.489, 19.8], [5.568, 0.288, 21.911], [3.822, 7.932, 23.927], [7.238, 4.396, 20.273], [2.071, 8.257, 22.113], [7.342, 6.884, 19.614], [5.573, 6.786, 23.509], [3.709, 9.602, 20.184], [3.944, 3.106, 18.705], [5.569, 1.533, 23.5], [1.683, 1.79, 15.391], [1.285, 4.637, 12.599], [0.313, 0.24, 23.87], [5.542, 0.449, 19.794], [0.32, 6.932, 20.097], [2.117, 5.87, 19.832], [0.359, 9.663, 20.252], [8.95, 8.545, 14.421], [8.945, 4.263, 18.483], [7.318, 5.49, 23.887], [9.07, 6.788, 23.509], [3.818, 2.68, 23.929], [3.821, 4.124, 22.404], [2.068, 0.285, 21.917], [8.972, 9.473, 18.412], [3.821, 5.49, 23.879], [3.939, 6.958, 20.275], [1.969, 6.069, 15.453], [0.464, 3.881, 17.029], [9.978, 0.703, 15.291], [0.767, 6.269, 15.107], [3.917, 3.404, 16.632], [9.577, 6.738, 17.989], [6.216, 3.304, 13.55], [7.593, 7.75, 16.53], [2.501, 4.86, 15.338], [3.92, 8.183, 18.909], [8.541, 5.328, 14.905], [5.018, 6.885, 18.008], [8.097, 9.346, 14.497], [10.462, 3.091, 18.617], [7.245, 9.622, 20.248], [6.946, 4.24, 15.003], [0.116, 8.48, 16.499], [2.041, 3.268, 16.461], [4.192, 5.397, 16.683], [2.807, 6.884, 15.96], [7.262, 10.124, 14.57], [5.583, 4.423, 18.276], [1.598, 10.129, 17.986], [9.946, 4.716, 13.146]]}, "structure_after_r2SCAN": {"cell_angstrom": [10.5, 10.5, 29.0], "elements": "O O Si O O O O Si O O O Si O O O Si O Si Si O O O O O O O Si O Si Si O O O Si O O Si O Si O Si O O O O Si O O Si O Si O O O O Si O O Si O O Si Si O O Si Si O Si Si O O O Hf O Hf O Hf Hf Hf Hf Hf O O O O O Hf O O O O O O O Hf O Hf O Hf O Hf O O Hf O Hf O Hf O O O Hf O O O O Hf O O O O O Hf O Hf Hf O O O Hf O Hf O O O O Hf O Hf O O O O C O O O O O O O O Ti O O C Ti O Ti O Ti Ti O O O O Ti", "tags": "011101100111100111110100110110010101000001100110000011000111101100001101111222121222221211121211222122211122121111222122121211211211111122222121111111111111111111111111", "positions_angstrom": [[8.967, 6.445, 8.111], [1.274, 9.478, 14.295], [-0.113, 1.664, 14.265], [4.921, 6.761, 9.703], [9.405, 0.626, 7.998], [8.759, 6.124, 12.471], [9.097, 4.87, 10.166], [9.169, 3.607, 6.243], [5.308, 5.463, 5.284], [3.852, 3.161, 12.001], [8.404, 8.642, 11.855], [7.732, 7.13, 11.656], [3.692, 7.964, 11.74], [7.286, 8.563, 7.875], [1.901, 3.538, 7.524], [1.324, 10.162, 12.819], [8.283, 2.503, 9.768], [2.088, 4.376, 8.88], [8.582, 0.974, 9.38], [2.862, 9.574, 9.703], [4.008, 9.13, 7.364], [3.703, 4.626, 8.95], [6.119, 5.39, 7.716], [0.86, 5.498, 8.785], [7.113, 0.288, 9.329], [7.973, 1.666, 18.165], [3.455, 10.267, 8.36], [6.594, 4.072, 11.156], [3.61, 9.444, 11.148], [6.698, 5.622, 6.165], [3.082, 10.198, 5.202], [0.497, 9.22, 11.771], [2.336, 0.606, 7.536], [9.599, 9.318, 10.976], [7.866, 4.524, 5.817], [0.634, 1.151, 12.933], [9.377, 0.523, 6.371], [7.292, 7.122, 5.809], [1.704, 3.716, 5.922], [3.676, 7.601, 5.069], [1.979, 0.696, 5.941], [2.828, 10.348, 12.24], [6.134, 6.9, 12.092], [3.804, 6.419, 7.248], [4.608, 0.813, 8.882], [2.67, 4.25, 11.686], [5.809, 1.716, 11.167], [8.884, 2.026, 5.918], [8.414, 7.812, 8.786], [9.402, 3.874, 7.828], [4.685, 5.792, 8.44], [0.396, 0.261, 5.793], [9.357, 0.383, 10.668], [1.916, 3.695, 10.332], [2.661, 4.949, 5.359], [9.754, 5.168, 8.733], [0.123, 4.007, 5.56], [8.997, 3.44, 12.221], [5.504, 3.072, 11.977], [3.67, 5.537, 11.665], [7.611, 7.142, 10.045], [7.172, 8.71, 6.241], [8.176, 3.706, 10.835], [5.177, 9.8, 10.91], [8.358, 9.813, 5.872], [4.127, 9.036, 5.748], [3.829, 6.07, 5.666], [2.122, 2.226, 5.365], [4.677, 6.758, 11.315], [5.706, 0.568, 10.059], [5.762, 9.239, 5.575], [9.623, 8.646, 9.472], [6.203, 2.996, 16.416], [6.162, 2.843, 18.438], [4.39, 1.703, 18.277], [2.677, 9.175, 22.321], [-0.824, 5.294, 23.801], [0.924, 1.338, 23.424], [6.033, 8.238, 18.294], [6.173, 3.931, 22.331], [4.484, 5.533, 19.749], [0.926, 6.591, 23.429], [7.916, 5.341, 21.849], [6.178, 7.739, 23.855], [7.913, 0.09, 21.838], [-0.825, 7.736, 23.851], [1.116, 7.426, 18.453], [-0.825, 3.928, 22.326], [4.299, 9.293, 18.284], [4.536, 5.139, 15.483], [6.183, 1.409, 19.947], [4.428, 8.06, 22.04], [1.654, 4.812, 18.051], [0.924, 5.34, 21.845], [-0.682, 4.233, 20.033], [-0.808, 8.251, 18.485], [6.173, 2.486, 23.853], [6.175, 9.177, 22.321], [7.922, 2.814, 22.037], [8.025, 5.589, 19.71], [7.924, 8.061, 22.037], [-0.826, 9.176, 22.322], [6.17, 0.044, 23.795], [0.846, 2.197, 18.238], [8.109, 6.887, 15.944], [-0.892, 1.525, 20.001], [7.921, 1.34, 23.423], [4.424, 2.814, 22.039], [0.805, 0.486, 19.688], [4.427, 5.343, 21.847], [2.603, 1.395, 20.005], [2.726, 4.211, 20.239], [0.182, 9.921, 15.842], [10.2, 3.265, 14.409], [2.677, 0.041, 23.794], [0.927, 2.811, 22.034], [-0.824, 2.484, 23.846], [7.877, 0.289, 19.725], [4.422, 0.091, 21.835], [2.676, 7.735, 23.851], [6.044, 4.18, 20.195], [0.926, 8.061, 22.037], [6.232, 6.686, 19.563], [4.427, 6.59, 23.434], [2.57, 9.41, 20.125], [2.764, 2.919, 18.63], [4.423, 1.337, 23.424], [0.929, 1.479, 15.568], [1.288, 4.623, 12.552], [-0.833, 0.043, 23.794], [4.4, 0.284, 19.73], [-0.796, 6.776, 19.987], [0.994, 5.698, 19.75], [-0.768, 9.484, 20.151], [7.667, 8.473, 14.313], [7.838, 4.09, 18.471], [6.172, 5.294, 23.811], [7.924, 6.591, 23.433], [2.672, 2.483, 23.853], [2.675, 3.927, 22.328], [0.922, 0.088, 21.841], [7.837, 9.278, 18.332], [2.675, 5.293, 23.803], [2.798, 6.774, 20.21], [1.06, 6.034, 15.284], [-0.651, 3.765, 17.0], [9.357, 0.518, 14.784], [-0.103, 6.098, 14.718], [2.797, 3.235, 16.573], [8.45, 6.617, 17.885], [5.944, 3.154, 13.518], [6.418, 7.652, 16.464], [1.651, 4.85, 15.32], [2.792, 8.021, 18.855], [7.513, 5.224, 15.111], [3.988, 6.762, 17.999], [6.932, 9.381, 14.204], [9.367, 2.911, 18.583], [6.102, 9.419, 20.17], [6.077, 4.1, 15.084], [-0.915, 8.342, 16.323], [0.893, 3.25, 16.289], [3.242, 5.171, 16.669], [1.725, 6.936, 15.828], [6.201, 10.25, 14.09], [4.42, 4.282, 18.171], [0.511, 9.956, 17.89], [10.002, 4.73, 13.062]]}, "run_times": ["melt and quench of 2 cells with the learned potential PET-MAD, 64 runs (168 atoms): 2,254 to 6,858 s each on 4 vCPUs (AMD EPYC, Intel Xeon).", "r²SCAN relaxation, 124 runs (168 atoms): 97 to 1,110 s each on 16 vCPUs (AMD EPYC, Intel Xeon).", "HSE06 single point, 4 runs (168 atoms): 434 to 783 s each on 16 vCPUs (AMD EPYC, Intel Xeon)."]}